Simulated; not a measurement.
{"formula": "VTe5", "space_group": "Cmcm", "property": "band gap", "method": {"name": "HSE06, without phonons or spin–orbit coupling", "program": "dft", "known_error": "In our tests HSE06 left no gap in two magnets that are measured to have one of about 1 eV or more."}, "notes": ["The calculation keeps the crystal's symmetry, so it could miss a gap that needs orbitals or charges to order, or atoms to pair.", "The remaining notes are on the crystal's structure and ground state.", "r²SCAN+rVV10 can give a metal moments that are too large, or that the real one lacks, and can choose the wrong order."], "structure": {"cell": {"a": 3.93, "b": 14.374, "c": 13.433}, "sites": [["V", "4c", 0, 0.1874, 0.25], ["Te", "4c", 0, 0.8297, 0.25], ["Te", "8f", 0, 0.2896, 0.0701], ["Te", "8f", 0, 0.4246, 0.6509]], "relaxed_in": "r²SCAN+rVV10", "starting_structure": "a calculated one from the Open Quantum Materials Database"}, "values": {"band_gap_eV": 0.0}, "ground_state": {"method": "r²SCAN+rVV10", "program": "dft", "energy_above_hull_meV_per_atom": 73, "band_gap_eV": 0.0, "band_gap_with_spin_orbit_eV": 0.0, "magnetic_order": "antiferromagnetic"}, "notes_on_the_results": {"notes": ["The valence and conduction bands overlap, by at least 0.43 eV."]}, "run_times": {"this_property": ["HSE06 single point with band energies (24 atoms, 12 k-points, bands at 11 k-points, spin-polarised): 16 min on 32 vCPUs (Intel Xeon).", "PBEsol+U single point, 4 runs (24 atoms, 4 k-points, spin-polarised): 11 to 18 s each on 4 vCPUs, summing to 55 s.", "PBEsol+U search for the lowest filling of the orbitals (24 atoms, 4 k-points, spin-polarised, light settings): 3.2 min on 4 vCPUs (Intel Xeon 6975P-C).", "HSE06 single point (24 atoms, 12 k-points, spin-polarised): 9.2 min on 32 vCPUs (Intel Xeon).", "Together these used 14 vCPU-hours."]}}